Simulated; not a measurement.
{"formula": "Sr2Pt3Zn", "space_group": "P6_3/mmc", "property": "relaxed structure and formation energy", "method": {"name": "r²SCAN", "program": "our DFT code", "known_error": "On alloys and other crystals with few anions or none in our tests, it missed measured formation enthalpies by 0.05 eV per atom and volumes by 1.5% on average. Its competing phases and elements may have used any of our builds. Put on one zero, their energies agreed within 0.13 meV per atom in nine of ten, but about one magnetic run in fifty ended in another state."}, "notes": ["A learned potential took the relaxation's first steps, and DFT finished it. No distortion of lower symmetry was looked for, except any that an order of spins or orbitals brings, so the crystal may be unstable against one.", "The values with spin–orbit coupling rest on a further run, with no atom moved. All the others leave it out. In our tests on six compounds, our DFT code and VASP differed by 0.01 eV per atom on average in the coupling's effect on the formation energy.", "The hull is built from a list of measured and predicted phases of these elements, in the same method. Most of those were relaxed by a learned potential and then loosely by DFT, which in a few left the potential's cell as it was.", "In our tests the cohesive energies of 22 transition metals missed by 0.4 eV per atom on average, and a compound carries its elements' errors in proportion.", "The states at the Fermi level are averaged over about 0.1 eV.", "The formation energy is relative to fcc Sr (ferromagnetic in r²SCAN, unlike the real metal; the moments lower that metal by about 8 meV per Sr atom), fcc Pt and hcp Zn.", "Our list of phases has no other structure of this formula, so none was compared."], "values": {"formation_energy_eV_per_atom": -0.842, "energy_above_hull_meV_per_atom": 36, "cohesive_energy_eV_per_atom": 4.53, "band_gap_eV": 0.0, "states_at_fermi_level_per_eV_per_atom": 0.45, "unenhanced_sommerfeld_coefficient_mJ_per_K2_per_mol_of_atoms": 1.06, "density_g_per_cm3": 11.44, "volume_Å3_per_atom": 19.98, "magnetic_order": "none", "formation_energy_with_spin_orbit_eV_per_atom": -0.808, "band_gap_with_spin_orbit_eV": 0.0, "states_at_fermi_level_with_spin_orbit_per_eV_per_atom": 0.44, "dimensions_of_bonding": 3, "is_polar": false, "nearest_neighbours_Å": {"Pt–Zn": 2.7, "Sr–Pt": 3.16}, "neighbours": {"Sr": "9 Pt (3 at 3.16 and 6 at 3.25 Å), 4 Sr (1 at 3.18 and 3 at 3.46 Å) and 3 Zn at 3.33 Å", "Pt": "2 Zn at 2.70 Å, 4 Pt (2 at 2.83 and 2 at 2.85 Å) and 6 Sr (2 at 3.16 and 4 at 3.25 Å) [icosahedron]", "Zn": "6 Pt at 2.70 Å and 6 Sr at 3.33 Å [icosahedron]"}, "lowest_mixture_of_other_formulas": [{"formula": "SrPt2Zn", "space_group": "R-3m", "share_of_atoms": 0.444, "formation_energy_eV_per_atom": -0.86, "structure_is_by_analogy": true}, {"formula": "Sr2Pt3", "space_group": "Cmce", "share_of_atoms": 0.278, "formation_energy_eV_per_atom": -0.945, "structure_is_from": "OQMD"}, {"formula": "Sr2Pt2Zn", "space_group": "Immm", "share_of_atoms": 0.278, "formation_energy_eV_per_atom": -0.839, "structure_is_by_analogy": true}], "energy_above_that_mixture_meV_per_atom": 36}, "structure": {"cell": {"a": 5.682, "c": 8.574}, "sites": [["Sr", "4f", "1/3", "2/3", 0.0648], ["Pt", "6h", 0.8339, 0.6678, 0.25], ["Zn", "2a", 0, 0, 0]], "relaxed_in": "r²SCAN", "before_relaxation": {"source": "a calculated one from the Alexandria database", "space_group": "P6_3/mmc", "cell": {"a": 5.717, "c": 8.696}, "sites": [["Sr", "4f", "1/3", "2/3", 0.0644], ["Pt", "6h", 0.8337, 0.6674, 0.25], ["Zn", "2a", 0, 0, 0]]}}, "notes_on_the_results": {"notes": ["The relaxed crystal is itself among the listed phases, one from Alexandria.", "No lower state came from starting with parallel spins."]}, "run_times": {"relaxation_and_ground_state": ["The learned potential PET-MAD, first guess at the structure, which DFT may not use (12 atoms): 12 s on 4 vCPUs (Intel Xeon).", "Our DFT code, r²SCAN single point, 5 runs (12 atoms): from 11 s (48 k-points, spin-polarised) to 23 s (486 k-points) on 4 vCPUs, summing to 75 s.", "Our DFT code, r²SCAN relaxation, 2 runs (12 atoms): 9 s (245 k-points, 4 steps) and 13 s (486 k-points, 5 steps) on 16 vCPUs (AMD EPYC).", "Our DFT code, r²SCAN single point with band energies (12 atoms, 245 k-points, bands at 95 k-points): 12 s on 16 vCPUs (AMD EPYC).", "Our DFT code, r²SCAN single point with density of states (12 atoms, 100 k-points, 800-point k-mesh for the density of states): 22 s on 4 vCPUs (AMD EPYC).", "Our DFT code, r²SCAN+SOC single point with density of states (12 atoms, 100 k-points, 800-point k-mesh for the density of states): 21 s on 16 vCPUs (AMD EPYC).", "Together these used 22 vCPU-minutes."]}}